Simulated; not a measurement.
{"formula": "CdZn3Se4", "space_group": "Amm2", "property": "point defect", "of": {"defect": "N on Se's site", "site": ["Se", "2b", 0.5, 0, 0.8606]}, "method": {"name": "HSE06 supercell at one k-point, with the atoms held where r²SCAN+rVV10 left them after a search in PBEsol, and corrected for its size", "program": "VASP 6.6.1, with our DFT code for the band gap and the permittivities, and pydefect 0.10.1 for the correction", "known_error": "Only two deep acceptors' levels were checked, which were 0.06 and 0.13 eV deeper than measured; it binds localised holes less deeply than our study in r²SCAN, by up to 2 eV in the widest gaps."}, "notes": ["Only the nearest neighbours are listed, so longer bonds may be left out.", "The remaining notes are on the crystal's structure and ground state.", "The gap in r²SCAN+rVV10 is typically 20 to 30% too narrow, by our tests."], "caution": "Some of these results are doubtful; see the notes after them.", "structure": {"cell": {"a": 4.057, "b": 8.147, "c": 11.548}, "sites": [["Cd", "2a", 0, 0, 0], ["Zn", "2a", 0, 0, 0.4969], ["Zn", "4e", 0.5, 0.2486, 0.2477], ["Se", "2b", 0.5, 0, 0.3722], ["Se", "2b", 0.5, 0, 0.8606], ["Se", "4d", 0, 0.2381, 0.6284]], "relaxed_in": "r²SCAN+rVV10", "starting_structure": "a calculated one from the Materials Project"}, "values": {"host_band_gap_eV": 2.03, "stable_charges": [0, -1], "further_charges_may_be_stable": true, "transition_levels": [{"charges": "0/-1", "above_valence_band_eV": 0.09, "below_conduction_band_eV": 1.94}]}, "ground_state": {"method": "r²SCAN+rVV10", "program": "our DFT code", "energy_above_hull_meV_per_atom": 19, "magnetic_order": "none"}, "notes_on_the_results": {"notes": ["Charges from +1 to −1 were calculated, in a supercell of 48 atoms whose images lie 10.8 Å apart. There, at one mean-value k-point, away from Γ, VASP relaxed twelve defect structures with PBEsol, and then, with r²SCAN+rVV10, the best at each charge that the defect held. A relaxation stops, often at its first step in the second functional, once it is predicted to gain under 4 meV more in the first or 8 meV in the second, and that gain is counted. One that runs out of steps may have up to 50 meV left. The size correction (after Kumagai and Oba) uses a static permittivity of 9.6 to 9.7 by axis. Of three sites it is on the one that is lowest at a charge of −1, by 0.12 and 0.33 eV in PBEsol. Its other charges were started only there, and on another site its levels may differ.", "VASP then ran HSE06 on two of the defect's structures and on the perfect cell, with the atoms held. Those are the states that were stable in r²SCAN or might become so, and the hybrid hasn't tested any other charge. The valence-band top is the perfect cell's highest level, moved by r²SCAN's step from its k-point to the true top, and the gap of 2.0 eV is HSE06's by our DFT code.", "As the Fermi level rises through the gap, the defect's charge goes from 0 to −1. (0/−1) lies 0.09 eV above the valence-band top and 1.94 eV below the conduction-band bottom. No positive state was found to be stable in the gap (but no starting structure put a second hole into the first one's distortion).", "Counting from the valence-band top, the study from r²SCAN+rVV10's energies, in the same gap, has (0/−1) at 0.07 eV. That study's energy at a charge of 0 isn't plain r²SCAN's, whose self-interaction tends to spread a carrier. The trapped hole's energy is taken from its orbital, as calculated in the same structure without that carrier.", "At a charge of −1, it has 2 Zn at 1.93 Å and 2 Cd at 2.16 Å, where Se had 2 Zn at 2.43 Å and 2 Cd at 2.59 Å. At a charge of 0, with one unpaired electron and 69% of the atoms' spin on one N, it has 2 Zn at 2.05 to 2.08 Å and 2 Cd at 2.29 to 2.42 Å, where Se had 2 Zn at 2.43 Å and 2 Cd at 2.59 Å.", "At a charge of 0, HSE06 leaves a force of 0.8 eV/Å, net of any in the perfect cell, on an atom, so that state might gain up to some tenths of an eV by relaxing.", "The remaining notes are on the crystal's structure and ground state.", "Another structure of this formula, one from the Materials Project in space group P-43m, lies 6 meV per atom below the crystal."]}, "run_times": {"this_property": ["Our DFT code, r²SCAN single point, 2 runs (8 atoms): 9 s (54 k-points) and 20 s (224 k-points) on 4 vCPUs (AMD EPYC).", "Our DFT code, r²SCAN single point with band energies, 2 runs (8 atoms, 54 k-points): 8 s (bands at 4 k-points) and 14 s (bands at 76 k-points) on 4 vCPUs (AMD EPYC).", "Our DFT code, HSE06 single point (8 atoms, 54 k-points): 24 s on 16 vCPUs (AMD EPYC).", "Our DFT code, r²SCAN single point with band energies (8 atoms, 96 k-points, bands at 4 k-points): 11 s on 4 vCPUs (Intel Xeon).", "Our DFT code, r²SCAN DFPT Γ-point phonons, permittivity and Born charges with their ground state (8 atoms, 80 k-points, 539-point k-mesh for the density and further k-points of its own for the field's response): 2.6 min on 16 vCPUs (Intel Xeon).", "pydefect, finite-size charge corrections, 15 runs: 2 to 3 s each on 4 vCPUs, summing to 32 s.", "Its runs, timed or not, include those on the perfect crystal, and the semilocal search for the defect's structures."]}}